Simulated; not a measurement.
{"formula": "CdZnTeSe", "space_group": "R3m", "property": "spin–orbit splittings at the band edges", "method": {"name": "r²SCAN with spin–orbit coupling", "program": "dft", "known_error": "In our tests on 11 semiconductors with no atom heavier than tellurium, r²SCAN's split-off energies were typically 5% under the measured ones (in Carrier and Wei, arXiv:cond-mat/0403409), while its gaps are usually too narrow, and its spin splittings have had only one test against measurement (Sakano et al., arXiv:1205.3005)."}, "notes": ["The bands, and so the gap, were made self-consistent with spin–orbit coupling, with no atom moved.", "The remaining notes are on the crystal's structure and ground state.", "The ground state's two gaps alone don't show whether spin–orbit coupling has inverted the bands.", "With spin–orbit coupling a gap in r²SCAN+rVV10 is usually too narrow, unless the bands are inverted, so it needn't be nearer the real one than the gap without."], "caution": "Some of these results are doubtful; see the notes after them.", "values": {"r²SCAN_gap_without_the_coupling_eV": 0.39, "r²SCAN_gap_with_the_coupling_eV": 0.13, "valence_spin_splitting_meV": 0, "valence_spin_splitting_coefficient_α_eV_Å": "under 0.05", "conduction_spin_splitting_meV": 6, "conduction_spin_splitting_coefficient_α_eV_Å": 0.65}, "structure": {"cell": {"a": 4.278, "c": 21.39}, "sites": [["Cd", "3a", 0, 0, 0], ["Zn", "3a", 0, 0, 0.4873], ["Te", "3a", 0, 0, 0.6099], ["Se", "3a", 0, 0, 0.1226]], "relaxed_in": "r²SCAN+rVV10", "starting_structure": "a calculated one from the Alexandria database"}, "ground_state": {"method": "r²SCAN+rVV10", "program": "dft", "energy_above_hull_meV_per_atom": 105, "magnetic_order": "none"}, "notes_on_the_results": {"notes": ["In so narrow a gap the coupling may have inverted the bands, which this calculation doesn't check.", "r²SCAN's gap with the coupling, 0.13 eV, is well under HSE06's with spin–orbit coupling, 0.50, which can make the spin splittings many times too large.", "Without the coupling, neither edge is a threefold level that lies clear of the other bands, so no split-off energy is given.", "Spins at the valence edge: the band's two branches lie within 1 meV of each other. Near Γ they have no splitting that is linear in k, or one with a coefficient under 0.05 eV Å. The fit gives about 0.017, which is too small to be resolved here.", "Spins at the conduction edge: the band's two branches lie 5.7 meV apart. The edge lies 0.004 Å⁻¹ from Γ, where time reversal makes them meet, and 1.5 meV lower than the band there. Near Γ they part by 2αk, with a linear coefficient α of 0.65 eV Å across [0 0 1] and next to nothing along it. The spins circle round the point at right angles to k, in Rashba's pattern. Their component along any one axis makes up at most 50% of their squared length, with each direction of k weighted by its splitting squared. Rashba's pattern makes up 100% of the spins' squared length, with the same weights.", "The remaining notes are on the crystal's structure and ground state.", "In r²SCAN+rVV10, a gap as narrow as this crystal's is often half the real one, or less."]}, "run_times": {"this_property": ["r²SCAN single point, 2 runs (4 atoms): 6 s (108 k-points) and 10 s (392 k-points) on 4 vCPUs (AMD EPYC).", "r²SCAN single point with band energies, 4 runs (4 atoms, 242 k-points): from 8 s (bands at 12 k-points) to 19 s (bands at 150 k-points) on 4 vCPUs (AMD EPYC), summing to 46 s.", "r²SCAN+SOC single point with band energies (4 atoms, 196 k-points, with a search for the band edges over many further k-points): 12 s on 16 vCPUs (AMD EPYC).", "Together these used 7.3 vCPU-minutes."]}}